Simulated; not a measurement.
{"formula": "V3SnC", "space_group": "Cmcm", "property": "Mössbauer parameters", "of": {"nucleus": "119Sn"}, "method": {"name": "r²SCAN", "program": "dft", "known_error": "In our tests its isomer shifts missed 27 measured ones by 0.12 mm/s on average, and its splittings were typically a quarter off, and too large for tin(II)."}, "notes": ["The parameters are for atoms at rest. Velocities are for the γ ray of 23.87 keV. The splitting has the sign of eQVzz, for the excited level's tabulated quadrupole moment Q of −132 mb (Stone, IAEA, INDC(NDS)-0833, 2021).", "The hyperfine field rests on the calculated magnetic order, leaves out its orbital and dipolar parts, and isn't given as a value. At Sb in Pd₂MnSb it was 15% too large (Phys. Rev. C 13, OSTI 7362589).", "The isomer shift is against CaSnO₃ or SnO₂, from the density at the nucleus by a straight line that is fitted to the measured shifts of 27 sites. How well it ranks similar crystals hasn't been tested.", "Spin–orbit coupling is left out, which can move the gradients at and beside Sn. In our tests it moved some heavy elements' by next to nothing, and Bi's in Bi₂Se₃ by over half.", "The gradients are those of the magnetic state, whose order, uneven filling of the orbitals or slight distortion can give a site a gradient or an asymmetry that the structure's symmetry forbids.", "The remaining notes are on the crystal's structure and ground state.", "r²SCAN puts grey tin, the reference for Sn, about 0.1 eV per atom too far below white tin, the metal (against the real difference in Mehl et al., arXiv:2010.07168). So a metal's formation energy can be about 0.1 eV too high for each Sn atom, as our fit to measured intermetallics also finds, with a wide scatter. That changes its energy above the hull only where elemental Sn is a competing phase."], "caution": "The crystal's structure or ground state is in some doubt; see the notes after the results.", "values": {"sites": {"Sn": {"isomer_shift_mm_per_s": 1.7, "quadrupole_splitting_mm_per_s": -1.53, "Vzz_1e21_V_per_m2": 18.1, "asymmetry": 0.33, "Vzz_axis": "along a (towards a neighbouring Sn)", "contact_hyperfine_field_T": null}}}, "structure": {"cell": {"a": 3.073, "b": 11.118, "c": 8.035}, "sites": [["V", "4c", 0, 0.0227, 0.25], ["V", "8f", 0, 0.3862, 0.0472], ["Sn", "4c", 0, 0.7393, 0.25], ["C", "4a", 0, 0, 0]], "relaxed_in": "r²SCAN", "starting_structure": "a calculated one from the Alexandria database"}, "ground_state": {"method": "r²SCAN", "program": "dft", "energy_above_hull_meV_per_atom": 59, "magnetic_order": "antiferromagnetic"}, "notes_on_the_results": {"notes": ["At Sn the calculation gives a contact hyperfine field of size 0.1 T.", "By Löwdin's projections, Sn's valence shell holds 1.39 s and 3.19 p electrons, of which the p orbital along the axis of Vzz holds 0.89 electrons, and the two across it 1.15 each on average. These counts move charge from anions to cations, so they compare only between sites with like neighbours, and to about 0.03 electron. In our tests such counts followed large changes of a gradient, but not always those of about 10%. In a few test crystals an s electron was worth about +3.6 mm/s of shift, and a p electron −0.4.", "The remaining notes are on the crystal's structure and ground state.", "DFT often gives a metal weak moments that the real one lacks, so this one's may not be real."]}, "run_times": {"this_property": ["r²SCAN single point with electric field gradients, 2 runs (10 atoms, spin-polarised): 3.5 min (1,470 k-points) and 7.0 min (2,916 k-points) on 16 vCPUs (AMD EPYC).", "r²SCAN single point (10 atoms, 648 k-points, spin-polarised): 1.7 min on 16 vCPUs (AMD EPYC).", "Together these used 3.3 vCPU-hours."]}}